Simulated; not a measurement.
{"material": "amorphous SiO₂/largely crystalline HfO₂ with an oxide layer of 75% P and 25% Al", "family": "dipole layers between amorphous silica and largely crystalline hafnia", "design": {"dopant": "P", "codopant": "Al", "share": 25}, "added_cations_1e14_per_cm2": {"Al": 1.81, "P": 5.44}, "method": "Learned potentials made this structure. NEP89 quenched the two films, and PET-MAD relaxed them, and then, with every mass set to 25 u, melted the middle of the stack at 5000 K, held it at 3200 K for 4.5 ps, cooled it to 1400 K in 9 ps and then to 100 K, and relaxed it. r²SCAN at 500 eV (PAW, Γ point, dipole correction) then relaxed it for up to 12 steps, towards 0.12 eV/Å. Atoms tagged 0 stayed where the potentials put them, and those tagged 2 moved as one body. The undoped stacks' and crystalline oxides' values were calculated beforehand in the DFT code, with the same PAW files. A threshold shift is the vacuum step of a blank, which is the same stack with a layer of HfO₂, less this stack's. In trials with P alone, no chain of bonds joined the silica to the hafnia in 3 of 16 cells. The shift of such a cell is that of two separate faces with the oxide between them, and not of a bonded gate stack.", "check_against_measurements": "This method missed its check: for six elements, differences between mean shifts were 0.32 V off, where 0.25 was allowed and predicting no change gives 0.44. That supports a large change's direction, and not its size. The other quantities are unchecked. Measured with Al alone, in other stacks: +40 mV for each 10¹⁴/cm² (Suarez-Segovia et al., IEEE Electron Device Letters), and +0.12 V for 0.56 nm of its oxide (Zheng et al., IEEE Transactions on Electron Devices, 2022). No measured shift was compared for P.", "limits": "There is no silicon channel, gate metal or fixed charge, and the layer was put at the interface by hand. The potentials have no explicit long-range electrostatics. PET-MAD's energies favour large dipoles more than r²SCAN's do, so it probably exaggerates differences between layers. The slab's free faces can set its gap. The melt's height is fixed by an assumed volume for each oxide, which the added thickness mostly repeats.", "note": "This is one small glass. Its step scatters from glass to glass by 0.6 to 1.2 V, depending on the layer, so only the mean of many is a prediction. A state's shares are as the DFT code divides it among the atoms, and another division would give other shares.", "zero_of_the_shifts": "The blank only adds HfO₂ to HfO₂, which should shift nothing, yet its vacuum step lies 0.26 ± 0.05 V from that of the stack with no layer, for an unknown cause. So the zero of these shifts is unsure by about that much, and those from the blank were mostly more negative than the measured ones.", "threshold_shift_of_all_cells_V": {"mean": -0.291, "standard_error": 0.093, "cells": 126, "mean_from_the_stack_with_no_layer": -0.027}, "r2SCAN": {"vacuum_step_hafnia_less_silica_eV": -1.54, "slab_gap_eV": 3.957, "highest_filled_state_shares": {"O": 0.96, "Si": 0.0, "Hf": 0.04, "P": 0.0, "Al": 0.0}, "lowest_empty_state_shares": {"O": 0.39, "Si": 0.0, "Hf": 0.61, "P": 0.01, "Al": 0.0}, "threshold_shift_V": -0.12, "largest_force_left_eV_per_angstrom": 0.113, "dopants": {"Al": {"effective_coordination_number": 3.97, "oxygen_bond_angstrom": 1.763, "share_of_its_oxygens_on_Si": 0.0, "share_of_its_oxygens_on_Hf": 0.5}, "P": {"effective_coordination_number": 3.83, "oxygen_bond_angstrom": 1.535, "share_of_its_oxygens_on_Si": 0.0, "share_of_its_oxygens_on_Hf": 0.67}}, "Si_O_Si_bridges": 48, "oxygens_on_one_Si": 0, "O_O_bonds": 0}, "structure_from_the_learned_potentials": {"cell_angstrom": [10.5, 10.5, 30.0], "elements": "O O O O O O Si O O O O Si O Si O O O O O O Si Si O O O Si O O Si Si O O Si O O O Si Si O O O Si O Si O Si O O O O O Si Si Si O O Si Si O Si O Si O Si O O O Si O O O Si O Hf Hf O O Hf O Hf Hf O O Hf O O Hf O O O O O Hf Hf Hf O O O O O O Hf O Hf O O O Hf O Hf O Hf Hf Hf O O Hf O O O O O O Hf O O O O O O O O Hf O O O Hf Hf O O Hf Hf O O O O P O Al P O P O O P O O O O O O O O Al O O P P O O", "tags": "01110010100100101010101110010100001011001011010001100111001001001101110112221122112222222111111122212222122211122111112121111222112112212122211111111111111111111111111111", "positions_angstrom": [[5.513, 0.102, 5.559], [9.765, 0.652, 9.91], [7.226, 5.609, 18.861], [6.277, 7.021, 10.263], [1.048, 9.253, 6.323], [4.401, 6.578, 8.448], [4.319, 3.524, 9.65], [0.268, 1.223, 5.518], [5.769, 0.962, 12.504], [9.171, 1.807, 7.504], [7.974, 6.078, 5.39], [4.533, 1.96, 12.166], [6.774, 4.021, 6.368], [9.333, 6.546, 8.132], [8.228, 0.177, 12.016], [2.059, 8.61, 8.637], [0.105, 6.376, 12.179], [5.366, 3.629, 8.45], [9.785, 8.765, 11.177], [2.837, 3.448, 9.01], [5.145, 7.677, 9.347], [8.251, 4.642, 6.169], [4.407, 4.834, 10.612], [8.067, 6.869, 12.075], [4.612, 3.483, 12.768], [6.03, 10.327, 8.574], [4.247, 4.987, 6.406], [6.433, 0.061, 10.111], [10.263, 1.562, 8.657], [2.557, 8.745, 10.155], [8.074, 7.434, 7.577], [4.642, 2.486, 6.151], [9.298, 1.867, 5.884], [9.106, 3.44, 5.447], [0.403, 0.442, 12.301], [2.879, 0.58, 6.058], [6.666, 10.352, 11.718], [1.604, 6.082, 11.613], [4.71, 0.629, 8.033], [7.489, 8.835, 5.463], [3.177, 1.162, 12.651], [4.408, 0.924, 6.443], [1.982, 7.53, 11.03], [1.859, 0.913, 11.721], [7.22, 0.104, 7.52], [4.365, 5.015, 12.226], [5.75, 8.758, 8.336], [9.016, 5.047, 7.558], [2.831, 7.26, 6.502], [1.644, 2.383, 11.088], [2.218, 10.224, 10.675], [1.318, 0.357, 6.439], [1.547, 7.996, 7.229], [1.498, 3.475, 9.916], [1.382, 4.97, 10.474], [9.406, 6.617, 9.754], [7.268, 7.373, 6.144], [4.265, 6.544, 6.826], [6.302, 8.823, 12.195], [5.257, 3.793, 6.837], [1.049, 0.831, 7.976], [6.507, 7.229, 11.856], [5.643, 7.14, 6.183], [7.098, 10.354, 5.908], [4.559, 2.2, 10.553], [4.149, 8.532, 10.286], [0.276, 7.023, 7.512], [9.676, 10.378, 11.358], [5.471, 6.175, 12.605], [0.181, 3.061, 9.108], [8.124, 0.929, 5.246], [9.462, 7.169, 11.3], [2.226, 4.337, 21.0], [0.421, 1.878, 24.323], [0.421, 7.133, 24.321], [5.674, 3.032, 24.745], [8.638, 4.649, 16.517], [2.388, 4.537, 15.641], [9.175, 8.283, 24.746], [9.172, 9.718, 23.217], [10.231, 5.099, 17.438], [1.748, 10.347, 18.31], [2.166, 8.281, 24.747], [7.421, 7.135, 24.326], [7.42, 0.629, 22.737], [3.92, 0.629, 22.735], [2.171, 4.467, 23.224], [5.672, 8.282, 24.754], [9.172, 5.841, 24.695], [5.597, 9.954, 21.145], [7.126, 2.695, 19.69], [9.931, 1.579, 19.639], [4.231, 6.164, 20.692], [1.881, 8.724, 19.532], [8.32, 1.297, 20.693], [3.156, 6.608, 15.688], [7.424, 3.355, 22.93], [3.921, 5.88, 22.739], [0.424, 5.872, 22.742], [8.778, 9.786, 21.093], [0.423, 3.346, 22.932], [3.92, 7.131, 24.326], [5.668, 0.591, 24.691], [2.17, 9.716, 23.216], [5.466, 10.447, 17.188], [0.421, 8.596, 22.923], [2.174, 5.839, 24.696], [5.673, 4.472, 23.22], [2.676, 7.295, 20.573], [3.997, 0.457, 20.592], [4.369, 5.4, 18.779], [5.671, 9.72, 23.222], [9.175, 4.47, 23.224], [7.432, 4.527, 20.404], [5.614, 4.57, 21.14], [9.067, 3.464, 21.248], [6.338, 1.646, 18.069], [5.819, 7.343, 20.493], [2.169, 3.028, 24.753], [1.337, 8.347, 15.655], [3.922, 3.354, 22.935], [9.66, 9.905, 17.579], [7.17, 0.228, 19.356], [3.28, 3.546, 18.426], [1.833, 4.941, 17.547], [9.17, 0.588, 24.69], [3.922, 8.603, 22.937], [0.42, 0.622, 22.738], [7.826, 1.914, 16.924], [1.618, 2.534, 19.038], [7.42, 5.881, 22.742], [3.639, 9.004, 16.427], [7.138, 8.868, 20.322], [9.172, 3.03, 24.75], [5.669, 5.84, 24.694], [4.397, 1.932, 19.311], [7.422, 1.885, 24.319], [0.52, 3.463, 20.467], [7.42, 8.603, 22.935], [2.17, 0.586, 24.688], [3.92, 1.881, 24.32], [0.451, 1.128, 17.866], [2.299, 10.05, 21.024], [9.902, 7.381, 17.071], [2.94, 2.911, 16.665], [9.568, 8.01, 14.562], [4.712, 9.217, 17.609], [8.088, 8.205, 18.616], [8.155, 3.171, 15.759], [2.62, 7.784, 16.423], [9.369, 2.547, 14.63], [0.01, 7.439, 15.494], [2.247, 7.558, 17.852], [2.819, 5.544, 12.612], [5.585, 4.239, 15.88], [4.03, 9.45, 18.98], [6.622, 3.571, 14.993], [4.297, 4.379, 15.085], [0.493, 5.978, 15.475], [5.517, 7.938, 17.702], [0.127, 3.077, 16.753], [0.628, 1.012, 15.723], [10.44, 8.217, 19.33], [5.822, 6.176, 18.011], [5.392, 3.361, 17.188], [1.262, 3.243, 14.505], [9.496, 8.544, 18.179], [0.238, 2.416, 15.29], [10.063, 4.785, 19.355], [5.965, 5.636, 16.357]]}, "structure_after_r2SCAN": {"cell_angstrom": [10.5, 10.5, 30.0], "elements": "O O O O O O Si O O O O Si O Si O O O O O O Si Si O O O Si O O Si Si O O Si O O O Si Si O O O Si O Si O Si O O O O O Si Si Si O O Si Si O Si O Si O Si O O O Si O O O Si O Hf Hf O O Hf O Hf Hf O O Hf O O Hf O O O O O Hf Hf Hf O O O O O O Hf O Hf O O O Hf O Hf O Hf Hf Hf O O Hf O O O O O O Hf O O O O O O O O Hf O O O Hf Hf O O Hf Hf O O O O P O Al P O P O O P O O O O O O O O Al O O P P O O", "tags": "01110010100100101010101110010100001011001011010001100111001001001101110112221122112222222111111122212222122211122111112121111222112112212122211111111111111111111111111111", "positions_angstrom": [[5.513, 0.102, 5.559], [9.762, 0.662, 9.908], [7.053, 6.39, 18.653], [6.301, 7.034, 10.244], [1.048, 9.253, 6.323], [4.401, 6.578, 8.448], [4.316, 3.546, 9.664], [0.268, 1.223, 5.518], [5.754, 0.98, 12.516], [9.171, 1.807, 7.504], [7.974, 6.078, 5.39], [4.514, 1.977, 12.19], [6.774, 4.021, 6.368], [9.333, 6.546, 8.132], [8.216, 0.218, 11.997], [2.059, 8.61, 8.637], [0.086, 6.413, 12.17], [5.366, 3.629, 8.45], [9.76, 8.784, 11.135], [2.837, 3.448, 9.01], [5.15, 7.677, 9.342], [8.251, 4.642, 6.169], [4.358, 4.834, 10.674], [8.063, 6.9, 12.084], [4.574, 3.49, 12.838], [6.03, 10.327, 8.574], [4.247, 4.987, 6.406], [6.415, 0.081, 10.111], [10.263, 1.562, 8.657], [2.567, 8.755, 10.148], [8.074, 7.434, 7.577], [4.642, 2.486, 6.151], [9.298, 1.867, 5.884], [9.106, 3.44, 5.447], [0.402, 0.438, 12.286], [2.879, 0.58, 6.058], [6.658, 10.385, 11.715], [1.575, 6.111, 11.598], [4.71, 0.629, 8.033], [7.489, 8.835, 5.463], [3.156, 1.177, 12.666], [4.408, 0.924, 6.443], [1.974, 7.547, 11.023], [1.854, 0.914, 11.716], [7.22, 0.104, 7.52], [4.365, 5.036, 12.297], [5.75, 8.758, 8.336], [9.016, 5.047, 7.558], [2.831, 7.26, 6.502], [1.644, 2.387, 11.091], [2.239, 10.233, 10.673], [1.318, 0.357, 6.439], [1.547, 7.996, 7.229], [1.498, 3.475, 9.916], [1.39, 4.968, 10.496], [9.399, 6.609, 9.753], [7.268, 7.373, 6.144], [4.265, 6.544, 6.826], [6.296, 8.853, 12.18], [5.257, 3.793, 6.837], [1.049, 0.831, 7.976], [6.508, 7.265, 11.835], [5.643, 7.14, 6.183], [7.098, 10.354, 5.908], [4.556, 2.232, 10.583], [4.153, 8.518, 10.292], [0.276, 7.023, 7.512], [9.662, 10.393, 11.355], [5.467, 6.225, 12.568], [0.185, 3.064, 9.104], [8.124, 0.929, 5.246], [9.443, 7.194, 11.281], [2.129, 5.254, 20.833], [0.265, 2.692, 24.118], [0.266, 7.947, 24.116], [5.518, 3.845, 24.54], [8.577, 5.623, 16.32], [2.366, 5.345, 15.141], [9.019, 9.096, 24.541], [9.016, 10.532, 23.012], [10.26, 6.048, 17.08], [1.564, 11.269, 18.132], [2.01, 9.094, 24.542], [7.265, 7.948, 24.121], [7.265, 1.443, 22.532], [3.764, 1.442, 22.529], [2.015, 5.281, 23.019], [5.516, 9.096, 24.549], [9.016, 6.654, 24.49], [5.435, 10.758, 20.922], [6.963, 3.488, 19.615], [9.788, 2.545, 19.537], [3.97, 6.892, 20.468], [1.785, 9.573, 19.244], [8.152, 2.033, 20.49], [3.053, 7.517, 15.298], [7.269, 4.169, 22.725], [3.765, 6.694, 22.534], [0.268, 6.685, 22.537], [8.585, 10.548, 20.871], [0.267, 4.16, 22.727], [3.765, 7.945, 24.121], [5.512, 1.405, 24.486], [2.014, 10.53, 23.011], [5.401, 11.302, 16.969], [0.265, 9.409, 22.718], [2.018, 6.652, 24.491], [5.517, 5.285, 23.015], [2.519, 8.147, 20.319], [3.85, 1.305, 20.372], [4.195, 6.176, 18.533], [5.515, 10.533, 23.017], [9.019, 5.283, 23.018], [7.195, 5.399, 20.249], [5.378, 5.344, 20.957], [8.974, 4.729, 20.978], [6.214, 2.508, 17.92], [5.612, 8.088, 20.253], [2.013, 3.842, 24.547], [1.262, 9.302, 15.373], [3.766, 4.168, 22.73], [9.445, 10.849, 17.446], [7.032, 1.026, 19.143], [3.157, 4.348, 17.984], [1.842, 5.782, 17.034], [9.014, 1.402, 24.485], [3.766, 9.416, 22.732], [0.265, 1.435, 22.533], [7.772, 2.884, 16.898], [1.486, 3.49, 18.763], [7.264, 6.695, 22.537], [3.578, 9.868, 16.156], [6.934, 9.623, 20.086], [9.016, 3.844, 24.544], [5.514, 6.654, 24.489], [4.25, 2.75, 19.032], [7.266, 2.699, 24.114], [0.404, 4.482, 20.205], [7.264, 9.416, 22.73], [2.014, 1.4, 24.483], [3.764, 2.695, 24.115], [0.261, 2.045, 17.713], [2.183, 10.864, 20.788], [9.792, 8.376, 16.776], [2.846, 3.719, 16.208], [9.487, 9.016, 14.261], [4.615, 10.083, 17.362], [7.975, 9.017, 18.404], [8.127, 4.086, 15.68], [2.537, 8.66, 16.096], [9.202, 3.346, 14.486], [-0.09, 8.433, 15.206], [2.154, 8.414, 17.53], [2.781, 5.614, 12.668], [5.528, 5.077, 15.649], [3.885, 10.331, 18.709], [6.628, 4.438, 14.841], [4.318, 5.184, 14.725], [0.373, 6.971, 15.167], [5.398, 8.793, 17.516], [-0.023, 3.948, 16.541], [0.495, 1.855, 15.565], [10.34, 9.098, 19.066], [5.652, 7.017, 17.834], [5.247, 4.169, 16.918], [1.06, 4.054, 14.242], [9.358, 9.442, 17.954], [0.09, 3.24, 15.102], [10.258, 5.84, 18.998], [5.8, 6.476, 16.173]]}, "run_times": ["melt and quench of 2 cells with the learned potential PET-MAD, 64 runs (170 atoms): 2,314 to 6,516 s each on 4 vCPUs (AMD EPYC, Intel Xeon).", "r²SCAN relaxation, 128 runs (170 atoms): 113 to 1,440 s each on 16 vCPUs (AMD EPYC, Intel Xeon).", "HSE06 single point, 3 runs (170 atoms): 576 to 967 s each on 16 vCPUs (AMD EPYC, Intel Xeon)."]}